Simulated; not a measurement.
{"film": "amorphous In–Zn oxide (In:Zn = 1:2)", "defect": "one added O", "series": "Added O atoms in amorphous In–Zn oxide (In:Zn = 1:2), from site to site", "method": "Plane-wave PAW DFT in our DFT code, at the one k-point (¼, ¼, ¼) and at the film's own fixed lattice. r²SCAN found the structures, with the middle of a smooth cutoff at 330 eV in the searches and then at 540 eV. HSE06, DD-PBE0 and HISS are single points at those structures, at 510 eV. DD-PBE0 has 1/ε∞ = 0.249 of exact exchange, by the film's calculated ε∞, and HISS is a double range-separated hybrid. An even number of electrons was relaxed without spin, and then tested for a lower magnetic state in r²SCAN, but in the hybrids only at a peroxide's saddles with a narrow gap. \"HSE06, relaxed\" is no single point, but has each structure converged again in HSE06. At each charge DFT relaxed starting structures about the site. Where a first round of those gave a form of the wanted sort, with an even number of electrons, a learned potential proposed more. The lowest form of that sort was taken, which needn't be the lowest in the cell. Where hops were searched, it then settled, step by step, into any lower minimum that it reaches with its charge kept, either over less than 0.2 eV or, if that minimum is no hop away, by a way no higher than its lowest hop. The film wasn't annealed about it. At −2 the added O is an oxide ion like the rest, and is taken to be the one that is left over when all O are matched to the perfect film's sites by the least movement. At 0 two O are bonded, as a peroxide. The first starts lay within about 3.5 Å of the chosen O, and were followed wherever they relaxed to. The charge −1, which has one hole within 4.2 Å of the added O, was searched from their forms. A single hole counts as trapped if two atoms have at least 0.45 of its spin in r²SCAN, by Hirshfeld's moments. r²SCAN tends to spread a hole, and to distort the film too little about it. It may find none where a hybrid would, and the hybrids' single points may bind one too weakly. That, or a missed form, would make the correlation energy U too low. So a hole was also relaxed in HSE06 directly, with the metals pushed back from one O near the defect, and the spin set there. It began from r²SCAN's lowest minimum, or from the form with no hole, and r²SCAN's starts may include its result. In \"HSE06, relaxed\", levels and comparisons between sites take the lower of the two forms, unless that hole went over 4.2 Å away. Where it's over 0.1 eV the lower, those comparisons leave out the other methods' values that involve this charge, as a film's means always do. They leave out those values in every method where HSE06's hole didn't stay at the defect, and r²SCAN's lies over 0.2 eV above one that spread or went elsewhere. A formation energy has the Fermi level at the same method's conduction edge, counts O from ½O₂ at rest, and has Kumagai and Oba's correction for a charge's images. A level (q/q′) is the Fermi level at which those charges' lowest forms tie. Unless they say otherwise, levels are counted from the same method's conduction edge in the perfect cell, with its atoms at rest, so a positive one is in the band. The valence edge is that cell's highest filled level, and a level under it means that the holes would rather be in the band. Two charges' forms may lie at different places, and what is calculated from both then includes the energy of that move. The edges are from a 2×2×2 mesh through Γ. Electrons that spread over more than a quarter of the atoms are the band's, and give no value. Atoms' charges and spins, lengths and harmonic wavenumbers are r²SCAN's, the last with all but the defect's own atoms held. A free energy adds the ideal gases, those atoms' modes and an O₂'s spin states, less the chosen O's three modes for each O of the film that those atoms include or replace, and no other change in the film's vibrations or edges. To see whether the glass itself had relaxed, each of r²SCAN's forms was undone and relaxed, which can miss a gain. A form one hop away wasn't, and may include one. It's the end of a hop that was recorded, and others may end lower. In, Ga and Zn count as bonded to O, F or N within 2.65, 2.35 and 2.5 Å, and to Cl within 0.35 more. Two anions are bonded within 2.1 Å, or 2.3 with Cl. A metal's count of O leaves out an added O₂. Its bond to O is broken or made if it passes that length by 0.15 Å on both sides. Coordinates are in Å from the middle of the defect's anions, or from the O that has most of a lone hole, as are a form's distances to the chosen site and to other forms. The film's change leaves out any atom that is added or taken out, with its bonds.", "film's_making": "The film is modelled by 7 cubic, periodic and stoichiometric cells of 156 atoms, with no surface and no hydrogen of their own. A learned potential cooled each from a melt, at 10 K/ps from 1,900 to 700 K, at no pressure. 1 more of this film's cells was dropped for beginning to crystallise. r²SCAN relaxed the cells to zero pressure, though a cube keeps a shear stress of about 1 GPa, and aged them: it put a vacancy (neutral, and +2) or a proton at each O, or a hydride beside each metal atom, relaxed, undid that and relaxed again, and kept any form that was over 0.04 eV lower with no O–O or metal–metal bond. A wider search can still find lower ones. A sputtered or ALD film isn't made so, and its structure may differ.", "known_errors": "At 30 sites of ten such defects in three compositions, r²SCAN's search was repeated with up to twice the starts and other random shakes. Of their 55 forms, 51 kept their energy within 0.05 eV. The other four differed by 0.3 to 0.5 eV (20 to 35% of r²SCAN's mean gap), two each way, so a search can miss a lower form. In cells four times as large, relaxed again in r²SCAN at the lower cutoff and with no new search, 55 formation energies moved by 0.13 eV, and 39 levels by 0.12 (root mean squares; both about 9% of that gap). Those of charged added O, of two holes and of two trapped electrons moved by up to 0.5. At the same structures, 16 r²SCAN levels differed in VASP by 0.04 eV, and 47 formation energies by 0.08 (root mean squares; 3 and 6% of that gap). From each method's conduction edge, 27 two-electron levels of added O, and of N, F or Cl in an O's place, lay on average 0.60 eV higher in r²SCAN than in the RPA with G₀W₀'s edge, and 0.42 higher in HSE06 (20 and 14% of G₀W₀'s gap). DD-PBE0's and HISS's differed from the RPA's by 2 and 4% of it (root mean squares).", "lab_check": "No energy or level of this defect in an amorphous film was compared with a measurement, so those and their trends with composition are unchecked. We found no sound measured energy of a peroxide of In, Ga or Zn. In crystals, the enthalpies of making Li₂O₂, SrO₂ and BaO₂ from their metals' oxides and O₂ were compared with measured ones, at 298 K and with r²SCAN's harmonic modes. HSE06's were too high by 0.29 eV for each added O (a root mean square; 49% of their size), which misses our bar of 0.2 eV, DD-PBE0's by 49%, HISS's by 41% and r²SCAN's by 27%. HSE06's changes between metals were off by 17% of the measured changes, within our bar of 50%. HSE06's gap of amorphous InGaZnO₄ is 21% under measured ones, and DD-PBE0's and HISS's are 8 to 9% over.", "cell": {"atoms": "In24 Zn48 O84", "side_Å": 12.53, "film's_density_g/cm³": 6.17}, "site": "cell 2, site 96, an O that was chosen at random, apart from its cell's others", "cell's_gap_eV": {"r²SCAN": 0.82, "HSE06": 1.93, "DD-PBE0": 2.61, "HISS": 2.83, "HSE06, relaxed": 2.02}, "calculated_static_permittivity_in_the_correction": 14.1, "charges": [{"charge": "0", "starting_structures": "45", "it_is": "a peroxide ion", "bonds": ["O–O at 1.477 Å"], "its_anions": [{"atom": "O", "its_metals_(and_how_many_O_each_has)": "In at 2.18 Å (6 O), In at 2.23 Å (6 O), In at 2.32 Å (6 O)", "Bader_charge_e": -0.73}, {"atom": "O", "its_metals_(and_how_many_O_each_has)": "Zn at 2.02 Å (4 O), Zn at 2.05 Å (4 O), Zn at 2.27 Å (4 O)", "Bader_charge_e": -0.7}], "from_the_chosen_site_Å": 3.72, "film's_change": {"furthest_move": "O by 0.79 Å", "move_over_0.5_Å": "1 O and 3 Zn", "bonds_broken": "3 Zn–O", "bonds_made": "3 Zn–O"}, "its_own_atoms'_wavenumbers_cm⁻¹": [866, 480, 457, 356, 286, 262], "to_add_for_a_free_energy_eV": {"against": "0.2 bar of O₂"}}, {"charge": "−1", "starting_structures": "8, of which 7 spread the hole over many atoms", "its_anions": [{"atom": "O", "its_metals_(and_how_many_O_each_has)": "Zn at 1.94 Å (4 O), Zn at 1.95 Å (4 O), Zn at 1.99 Å (4 O), In at 2.27 Å (6 O)", "Bader_charge_e": -1.14, "spin": 0.27}], "atoms_with_at_least_0.1_of_the_hole's_spin": [{"atom": "O", "its_metals_(and_how_many_O_each_has)": "In at 2.08 Å (6 O), In at 2.08 Å (5 O), In at 2.21 Å (6 O)", "Bader_charge_e": -1.11, "spin": 0.34, "is_the_defect's_own_atom": false}, {"atom": "O", "its_metals_(and_how_many_O_each_has)": "Zn at 1.94 Å (4 O), Zn at 1.95 Å (4 O), Zn at 1.99 Å (4 O), In at 2.27 Å (6 O)", "Bader_charge_e": -1.14, "spin": 0.27, "from_the_first_Å": 2.44, "is_the_defect's_own_atom": true}], "from_the_chosen_site_Å": 4.59, "film's_change": {"furthest_move": "O by 1.16 Å", "move_over_0.5_Å": "4 O and 2 Zn", "bonds_broken": "2 In–O and 3 Zn–O", "bonds_made": "5 Zn–O"}, "of_which_the_images'_correction_in_r²SCAN_eV": 0.09, "the_hole_as_it_relaxed_in_HSE06_directly,_with_that_method's_lengths_and_spins": {"its_anions": [{"atom": "O", "its_metals_(and_how_many_O_each_has)": "Zn at 2.01 Å (4 O), Zn at 2.08 Å (4 O), Zn at 2.10 Å (5 O), In at 2.32 Å (5 O)", "spin": 0.4}], "atoms_with_at_least_0.1_of_the_hole's_spin": [{"atom": "O", "its_metals_(and_how_many_O_each_has)": "Zn at 1.98 Å (4 O), Zn at 2.00 Å (4 O), In at 2.11 Å (5 O)", "spin": 0.49, "is_the_defect's_own_atom": false}, {"atom": "O", "its_metals_(and_how_many_O_each_has)": "Zn at 2.01 Å (4 O), Zn at 2.08 Å (4 O), Zn at 2.10 Å (5 O), In at 2.32 Å (5 O)", "spin": 0.4, "from_the_first_Å": 2.25, "is_the_defect's_own_atom": true}], "from_the_chosen_site_Å": 3.51, "from_the_other_charges'_forms_Å": {"0": 7.1, "−2": 0.6}, "film's_change": {"furthest_move": "Zn by 1.40 Å", "move_over_0.5_Å": "1 Zn and 1 O", "bonds_broken": "1 Zn–O", "bonds_made": "1 In–O and 1 Zn–O"}, "notes": ["This is from a second start. From the first, which isn't counted, the hole went to an O 8.2 Å away, where it lies 0.10 eV higher."]}}, {"charge": "−2", "starting_structures": "39", "it_is": "an oxide ion", "its_anions": [{"atom": "O", "its_metals_(and_how_many_O_each_has)": "Zn at 1.97 Å (5 O), Zn at 1.99 Å (4 O), Zn at 2.13 Å (4 O), In at 2.20 Å (5 O)", "Bader_charge_e": -1.29}], "from_the_chosen_site_Å": 3.12, "film's_change": {"furthest_move": "O by 1.09 Å", "move_over_0.5_Å": "2 O, 2 Zn and 1 In", "bonds_broken": "1 In–O and 2 Zn–O", "bonds_made": "1 In–O and 1 Zn–O"}, "its_own_atoms'_wavenumbers_cm⁻¹": [523, 446, 261], "of_which_the_images'_correction_in_r²SCAN_eV": 0.37, "to_add_for_a_free_energy_eV": {"against": "0.2 bar of O₂", "100 °C": 0.38}}], "between_the_charges'_forms_in_r²SCAN_Å": {"0 and −1": 1.1, "0 and −2": 6.6, "−1 and −2": 7.6}, "levels_from_the_conduction_edge_eV": {"(0/−1)": {"r²SCAN": -0.2, "HSE06": 0.0, "DD-PBE0": -0.28, "HISS": -0.25, "HSE06, relaxed": -0.13}}, "those_levels_over_the_valence_edge_eV": {"(0/−1)": {"r²SCAN": 0.62, "HSE06": 1.93, "DD-PBE0": 2.33, "HISS": 2.59, "HSE06, relaxed": 1.89}}, "stablest_of_these_charges_at_the_conduction_edge,_before_any_hop": {"r²SCAN": "−2", "HSE06": "−2", "DD-PBE0": "−2", "HISS": "−2", "HSE06, relaxed": "−2"}, "those_methods_agree_on_it": true, "notes": ["At charge 0, the film doesn't go back once the defect is undone, but in r²SCAN stays 0.16 eV over where it began.", "At charge −1, the film doesn't go back once the defect is undone, but in r²SCAN stays 0.07 eV over where it began.", "At charge −1, r²SCAN's search also reached a form that is 0.12 eV lower, but isn't counted, as it spreads its hole over many atoms."], "note_on_the_runs": "A run of rough relaxations has up to four, with the time of all and the steps of the longest.", "run_times": ["rough r²SCAN relaxations of a search, in our DFT code, 35 runs (156 to 157 atoms): 132 to 823 s each on 4 vCPUs (AMD EPYC, Intel Xeon).", "relaxations with a learned potential, and not DFT, 2 runs (157 atoms): 7 s each on one shared H100.", "r²SCAN relaxation and single point, in our DFT code, 6 runs (156 to 157 atoms): 127 to 327 s each on 8 vCPUs (AMD EPYC, Intel Xeon).", "single points in HSE06, DD-PBE0, HISS, with the search for lower states, in our DFT code, 4 runs (156 to 157 atoms): 39 to 117 s each on one H100.", "HSE06 relaxation and single point, in our DFT code, 5 runs (156 to 157 atoms): 22 to 65 s each on one H100.", "r²SCAN force constants by finite differences, in our DFT code, 3 runs (156 to 157 atoms): 174 to 521 s each on 8 vCPUs (AMD EPYC, Intel Xeon).", "HSE06 relaxation and single point, in our DFT code (157 atoms): 3,578 s on 16 vCPUs (Intel Xeon).", "the molecule O₂ in each method, in our DFT code (2 atoms): 65 s on one H200.", "rough r²SCAN relaxations of a search, in our DFT code (156 atoms): 37 s on 8 vCPUs (AMD EPYC).", "single points in r²SCAN, HSE06, DD-PBE0, HISS, with the search for lower states, in our DFT code (156 atoms): 104 s on one H100.", "single points in HSE06, with the search for lower states, in our DFT code (156 atoms): 34 s on one H100."]}